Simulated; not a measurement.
{"formula": "C18H7F5", "space_group": "C2/c", "property": "effective masses", "method": {"name": "r²SCAN+rVV10 without spin–orbit coupling or phonons, as the bare bands' conductivity masses, averaged over each edge's carriers at 300 K", "program": "The DFT code and BoltzTraP2 26.3.1"}, "notes": ["A carrier's mass is the harmonic mean over directions.", "The distance to the next band is the least at one k-point, among the states within 0.1 eV of the edge.", "A density-of-states mass gives the effective density of states at 300 K, and can lie under the conductivity mass where a band isn't parabolic.", "Values are capped at 50 mₑ. A heavier mass is only rough, and the interpolation's noise can make it far too light.", "Coordinates of k are in the reciprocal axes of the conventional cell."], "caution": "Some of these results are doubtful; see the notes after them.", "structure": {"cell": {"a": 6.843, "b": 30.453, "c": 6.656, "beta": 102.69}, "sites": [["C", "4e", 0, 0.0022, 0.25], ["C", "4e", 0, 0.0421, 0.25], ["C", "4e", 0, 0.0881, 0.25], ["C", "4e", 0, 0.1803, 0.25], ["C", "4e", 0, 0.7856, 0.25], ["C", "4e", 0, 0.9563, 0.25], ["C", "8f", 0.111, 0.1143, 0.7864], ["C", "8f", 0.172, 0.0705, 0.8059], ["C", "8f", 0.1772, 0.1122, 0.3147], ["C", "8f", 0.178, 0.1576, 0.3144], ["C", "8f", 0.1878, 0.1949, 0.8155], ["C", "8f", 0.2368, 0.1505, 0.8308], ["H", "4e", 0, 0.7499, 0.25], ["H", "8f", 0.1055, 0.3571, 0.1144], ["H", "8f", 0.176, 0.441, 0.1427], ["H", "8f", 0.1873, 0.2825, 0.1403], ["F", "4e", 0, 0.224, 0.25], ["F", "8f", 0.1492, 0.4087, 0.6232], ["F", "8f", 0.1513, 0.3201, 0.6254]], "relaxed_in": "r²SCAN+rVV10", "starting_structure": "a measured one from the Crystallography Open Database"}, "values": {"electron_mass_mₑ": 12, "electron_masses_by_direction_mₑ": {"at 4° from a": 5.9, "at 4° from the normal to the ab plane": 16, "along b": "over 50"}, "electron_density_of_states_mass_mₑ": 11, "effective_density_of_conduction_states_at_300_K_per_cm3": 8.7e+20, "conduction_bottom_at": "near k = (0.5, 0, −0.29)", "distance_to_the_next_conduction_band_eV": 0.0, "hole_mass_mₑ": 38, "hole_masses_by_direction_mₑ": {"at 9° from c": 23, "at 9° from the normal to the bc plane": "over 50", "along b": "over 50"}, "hole_density_of_states_mass_mₑ": 18, "effective_density_of_valence_states_at_300_K_per_cm3": 2e+21, "valence_top_at": "zone-boundary point k = (0.5, 0.5, −0.5)", "distance_to_the_next_valence_band_eV": 0.0}, "ground_state": {"method": "r²SCAN+rVV10", "program": "dft", "energy_above_hull_meV_per_atom": 405, "magnetic_order": "none"}, "notes_on_the_results": {"notes": ["The conduction band comes within 0.02 eV of its bottom at a point near k = (0.51, 0.7, −0.34) too.", "Electrons, whose edge lies at a point near k = (0.5, 0, −0.29): 5.90 mₑ at 4° from a, 16.3 at 4° from the normal to the ab plane and 78 along b, with a harmonic mean of 12.3. Their band comes within 0.02 eV of that edge at a point near k = (0.51, 0.7, −0.34), where the gap counts as direct. Their density-of-states mass, with all bands and valleys, is 10.6 mₑ. At the edge's own wavevector, the next band lies 0.10 eV higher. Among the states within 0.1 eV of the edge, that vertical distance falls to zero.", "The valence band comes within 0.02 eV of its top at a point near k = (0.51, 0.7, −0.34) too.", "Holes, whose edge lies at the zone-boundary point k = (0.5, 0.5, −0.5): 23.1 mₑ at 9° from c, 51 at 9° from the normal to the bc plane and 66 along b, with a harmonic mean of 38.5. Their band comes within 0.02 eV of that edge at a point near k = (0.51, 0.7, −0.34), where the gap counts as direct. Their density-of-states mass, with all bands and valleys, is 18.5 mₑ. At the edge's own wavevector, the next band lies 0.02 eV lower. Among the states within 0.1 eV of the edge, that vertical distance falls to zero.", "HSE06 puts the valence top at zone-boundary point k = (0, 1, 0), so the holes' masses may differ from these.", "The remaining notes are on the crystal's structure and ground state.", "Its volume ends 5% smaller than in the measured structure from which it began. The calculation leaves out thermal and zero-point expansion.", "In our tests on crystals of molecules, so narrow a gap in r²SCAN+rVV10 was typically 25 to 40% narrower than HSE06's, which may itself be too narrow."], "on_the_method": {"known_error": "We have no test on crystals of molecules or on bands as narrow as its electrons' and holes', whose masses depend strongly on the functional, and whose real carriers often hop as small polarons."}}, "run_times": {"this_property": ["r²SCAN+rVV10 single point with band energies, 6 runs (60 atoms, 15 k-points): from 9 s (bands at 2 k-points) to 2.1 min (bands at 320 k-points) on 16 vCPUs, summing to 5.5 min.", "BoltzTraP2, band interpolation and Boltzmann transport (60 atoms, 6 bands, 367 irreducible k-points): 4 s on 4 vCPUs (AMD EPYC).", "Together these used 88 vCPU-minutes."]}}